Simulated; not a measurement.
{"formula": "Sr3Co4Ge4", "space_group": "I-43m", "property": "electric field gradients and quadrupole couplings", "method": {"name": "r²SCAN", "program": "dft", "known_error": "In our tests on 74 crystals, none a known magnet or with a U, 83 quadrupole couplings lay typically 10% from the measured ones, but small ones can be far off, and in four salts with nearly degenerate d orbitals Fe's Mössbauer splittings were mostly 1.6 to 3 times too large."}, "notes": ["The gradients are for atoms at rest. Vzz is the tensor's principal value of largest size. A coupling is the size of eQVzz/h, for the isotope's tabulated quadrupole moment Q (Stone, IAEA, INDC(NDS)-0833, 2021).", "The gradients are those of the magnetic state, whose order, uneven filling of the orbitals or slight distortion can give a site a gradient or an asymmetry that the structure's symmetry forbids. Where it makes a site's atoms differ, the largest is given. An NQR line leaves out the hyperfine field of that order, which would split it.", "The remaining notes are on the crystal's structure and ground state.", "r²SCAN puts the magnetic metals Cr, Fe and Co too low in energy beside many of their compounds, so one that has been made can seem unstable, most of all where that element is among its competing phases.", "r²SCAN can give a metal moments that are too large, or that the real one lacks, and can choose the wrong order."], "caution": "Some of these results are doubtful; see the notes after them.", "structure": {"cell": {"a": 7.496}, "sites": [["Sr", "6b", 0, 0.5, 0.5], ["Co", "8c", 0.1299, 0.1299, 0.1299], ["Ge", "8c", 0.3127, 0.3127, 0.3127]], "relaxed_in": "r²SCAN", "starting_structure": "a calculated one from the Alexandria database"}, "values": {"sites": {"Sr": {"Vzz_1e21_V_per_m2": -13.0, "asymmetry": 0.0, "isotope": "87Sr", "quadrupole_coupling_size_MHz": 95.9, "highest_NQR_line_MHz": 16.0}, "Co": {"Vzz_1e21_V_per_m2": 2.08, "asymmetry": 0.0, "Vzz_axis": "along ⟨111⟩ (towards a neighbouring Ge)", "isotope": "59Co", "quadrupole_coupling_size_MHz": 21.1, "highest_NQR_line_MHz": 4.52}, "Ge": {"Vzz_1e21_V_per_m2": -9.18, "asymmetry": 0.0, "isotope": "73Ge", "quadrupole_coupling_size_MHz": 43.5, "highest_NQR_line_MHz": 7.25}}}, "ground_state": {"method": "r²SCAN", "program": "dft", "energy_above_hull_meV_per_atom": 84, "magnetic_order": "antiferromagnetic"}, "notes_on_the_results": {"notes": ["Among the atoms of Co, Vzz lies along 4 different directions.", "By Löwdin's projections, Co's d orbitals hold 7.86 electrons, and dxy + dx²−y² − (dxz + dyz)/2 − dz² is +0.16, with z along the axis of Vzz. These counts move charge from anions to cations, so they compare only between sites with like neighbours, and to about 0.03 electron. A positive imbalance makes Vzz more positive, but uneven p orbitals, which aren't counted, often outweigh it.", "At Sr and Ge, a coarser mesh of k-points may change the gradient by up to a quarter, or by 0.04 × 10²¹ V/m² where it is small."]}, "run_times": {"this_property": ["r²SCAN single point with electric field gradients, 2 runs (22 atoms, spin-polarised): 45 s (256 k-points) and 63 s (500 k-points) on 16 vCPUs (AMD EPYC).", "r²SCAN single point (22 atoms, 256 k-points, spin-polarised): 53 s on 16 vCPUs (AMD EPYC).", "Together these used 43 vCPU-minutes."]}}